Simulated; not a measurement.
{"step": "Hf(CpH)(NH2)Cl* → Hf(NH2)Cl* + CpH*", "abbreviations": {"CpH": "cyclopentadiene, C5H6"}, "face": "HfN(100)", "about": "Part of a network of reactions for the thermal atomic layer deposition of HfN on itself. The slab was cut from the crystal at rev-vdW-DF2's lattice (a = 4.529 Å), and is 6.9 Å thick, with its lowest 50% of atoms held and Hf and N outermost. In rev-vdW-DF2 it had the lowest surface energy of 6 endings with the film's own formula, of 6 low-index faces that aren't polar, each in its smallest cell. In rev-vdW-DF2's tests of this slab with Cl, CO and an adatom, a finer k-mesh than the energies' moved an energy of adsorption by up to 0.02 eV (1.1%), a wider cell (where the site was the same) by 0.01 eV (0.6%), and more held layers by 0.07 eV (3.0%), where the percentages are of those energies' mean size. Its low work function can bring the program's warning of density in the vacuum, but 7.5 Å more vacuum moved the energies of NH₃, NH₂ and Br by at most 0.001 eV (0.1% of their binding). Vibrations are taken on a rigid slab, so by the reduced mass the stretch of a bond to one of its N, other than H's, can be a quarter or more too low.", "method": "Plane-wave PAW DFT in our DFT code. rev-vdW-DF2 made the structures and vibrations, from starts that learned potentials proposed, and r²SCAN+rVV10, optB88-vdW and RPBE are single points on those structures. optB88-vdW is close kin to rev-vdW-DF2, so their agreement shows little, and RPBE has no dispersion, so it binds large fragments too weakly. A star marks what is adsorbed. Each fragment is alone in its cell on a clean face, where a film that grows is crowded and rough. Energies are electronic, with no zero-point energy unless they say so. The slab is Hf40N40, with its lowest 40 atoms held, in a cell of 1.03 nm² by 25 Å, with a dipole correction. Its k-mesh is 2×2 shifted for structures and 3×3 for energies, which are extrapolated from a Gaussian smearing of 0.2 eV. Each energy had a search for lower electronic states. rev-vdW-DF2's also tested for a magnet, and the other methods have spin only where it found one. Wavenumbers are with the slab held still, so by the reduced mass the stretch of a bond to one of its atoms is too low, by up to about half where that atom is much the lighter. Reactants and products are each at their lowest found, and apart, from runs that aren't among those timed here. Atoms count as bonded within 1.22 times the sum of their covalent radii plus 0.1 Å, and hollows of different stacking aren't told apart.", "search": "The learned potential PET-MAD began 32 scans, and refined the lowest, which it also tried at 24 other places. Another learned potential climbed from 32 copies of the lowest tops. DFT tried 2 of the lowest paths, and a lower one may exist. Moves between sites and conformers are taken to be faster than the step. One calculator jumped between all these structures, which is the likely cause of any warning on its trajectory's energy.", "known_errors": ["Against 15 barriers of small molecules on Ru, Rh, Ir and NiAl, derived from measurements (three are those of functionals that match molecular beams, one of them RPBE), the mean absolute error was 0.41 eV (46% of the mean size) in rev-vdW-DF2, 0.50 (55%) in r²SCAN+rVV10, 0.35 (39%) in optB88-vdW and 0.16 (18%) in RPBE. On average rev-vdW-DF2 put the 7 from the gas 0.56 eV (77%) too low, the 5 splittings on the surface 0.29 eV (31%) too low and the 3 recombinations 0.28 eV (22%) too high. In rev-vdW-DF2, 29 differences between them of over 0.2 eV (0.87 on average) were 58% off, and 86% had the right sign. So rev-vdW-DF2 missed our pass mark (0.2 eV and 25%, with differences under 50% off and 85% right in sign). RPBE met it. Trends between faces are barely tested. No measured case had a halogen, a precursor or a large ligand, or was on Mo or a silicide.", "In all 26 whole reactions that were checked against tabulated enthalpies (of metal halides, carbonyls and RuO₄), all four methods put the way from the gaseous precursor to the film too far uphill, by a mean 1.6 to 1.9 eV a molecule (47% to 57% of the mean size). Their spread doesn't show this error, and how it's shared among the steps is unknown.", "A random 162 steps were searched again on PET-MAD alone, about three times as hard and from another seed. In rev-vdW-DF2 its top was over 0.1 eV lower (about 14% of a typical barrier) in 24, and that much higher in 11. Only 10 of the lower ones were converged saddles that lead to the products, and those were at most 0.5 eV lower.", "As a test of the program alone, VASP made r²SCAN+rVV10 single points on the same structures for 1099 steps of smaller fragments without spin. Its barriers differed from our DFT code's by a mean 0.004 eV (0.6% of their mean size), and by at most 0.03."], "outcome": "The top is a saddle that was converged on DFT's forces, with a negative curvature along its mode. DFT relaxations from its two sides gave the structures before and after it. Those could stop at 0.05 eV/Å, so either may be a shelf and no true minimum.", "top_above_the_reactants_eV": {"rev-vdW-DF2": 1.64, "r²SCAN+rVV10": 1.75, "optB88-vdW": 1.52, "RPBE": 1.65, "range": "0.23 eV, 14% of their mean size (0.23 eV without RPBE)"}, "reaction_energy_eV": {"rev-vdW-DF2": 0.5, "r²SCAN+rVV10": 0.32, "optB88-vdW": 0.33, "RPBE": 0.62, "range": "0.30 eV, 68% of their mean size (0.18 eV without RPBE)", "signs": "agree"}, "rates": {"about": "By transition-state theory, at kT/h over the highest in free energy of the top and the two sides, with no tunnelling, diffusion or count of equivalent paths. Where two fragments meet, a constant is per site, and is to be multiplied by both coverages. The adsorbate's atoms vibrate harmonically on a rigid slab, with imaginary modes and those under 50 cm⁻¹ raised to that, which understates the entropy of what is loosely bound.", "°C": [200, 300, 400], "forward": {"rev-vdW-DF2_zero_point_change_to_the_top_eV": -0.06, "rev-vdW-DF2_prefactor_over_the_top_at_300_°C_per_s": "2.8e+13", "log10_rate_constant_per_s": {"rev-vdW-DF2": [-3.4, -0.4, 1.7], "r²SCAN+rVV10": [-4.6, -1.4, 0.9], "optB88-vdW": [-2.2, 0.6, 2.6], "RPBE": [-3.5, -0.5, 1.6], "range": [2.4, 2.0, 1.7], "range_without_RPBE": [2.4, 2.0, 1.7]}}, "backward": {"rev-vdW-DF2_zero_point_change_to_the_top_eV": -0.03, "rev-vdW-DF2_prefactor_over_the_top_at_300_°C_per_s": "6.3e+13", "log10_rate_constant_per_s": {"rev-vdW-DF2": [2.0, 4.1, 5.6], "r²SCAN+rVV10": [-1.1, 1.5, 3.4], "optB88-vdW": [1.4, 3.6, 5.2], "RPBE": [3.1, 5.1, 6.4], "range": [4.2, 3.6, 3.0], "range_without_RPBE": [3.1, 2.6, 2.2]}}}, "in_rev-vdW-DF2": {"apart": {"Hf(CpH)(NH2)Cl*": "Hf to 4 Hf and 1 N; C to 1 Hf; Cl to 1 Hf; N to 1 Hf", "Hf(NH2)Cl*": "Hf to 4 Hf and 1 N; Cl to 1 Hf; N to 1 Hf", "CpH*": "C to 1 Hf (×4); H to 1 Hf"}, "along_the_path": {"before": {"eV_against_the_top_on_the_structures_mesh": -0.72, "parting_Hf1–C4_Å": 2.38, "bonded": "Hf to 4 Hf and 1 N; C to 1 Hf; C to 2 Hf; Cl to 1 Hf; N to 1 Hf"}, "top": {"eV_against_the_top_on_the_structures_mesh": 0.0, "parting_Hf1–C4_Å": 3.38, "bonded": "Hf to 4 Hf and 1 N; C to 1 Hf; Cl to 1 Hf; N to 1 Hf"}, "after": {"eV_against_the_top_on_the_structures_mesh": -0.05, "parting_Hf1–C4_Å": 3.68, "bonded": "Hf to 4 Hf and 1 N; C to 1 Hf; Cl to 1 Hf; N to 1 Hf"}}, "at_the_top": {"bonds_to_the_slab_Å": {"Hf1–N(s)": [2.06], "Hf1–Hf(s)": [3.08, 3.08, 3.13, 3.13], "C11–Hf(s)": [2.41], "Cl13–Hf(s)": [2.71], "N14–Hf(s)": [2.29]}, "own_bonds_Å": {"C2–C4": 1.43, "C4–C6": 1.37, "C6–C8": 1.5, "C2–C11": 1.45, "C8–C11": 1.54, "Hf1–Cl13": 2.47, "Hf1–N14": 2.15}, "bader_charge_e": -0.74, "bader_charges_e": {"Hf1": 1.23, "C2": -0.13, "C4": -0.06, "C6": -0.09, "C8": 0.04, "C11": -0.31, "Cl13": -0.74, "N14": -1.36}, "work_function_eV": {"clean": 2.87, "with_it": 3.14}, "d_band_centre_of_the_bonded_atoms_when_clean_eV": 1.44, "largest_move_of_a_slab_atom_Å": 0.14, "wavenumbers_cm-1": "60i 48 63 75 81 89 107 124 143 154 165 183 286 310 342 467 483 510 592 605 646 698 716 759 787 855 875 912 934 1012 1035 1069 1082 1204 1214 1297 1356 1376 1457 1471 2663 2880 2901 3042 3090 3103 3238 3380", "structure_Å": "Hf1 0.00 0.00 2.03; C2 -2.36 -2.81 2.80; H3 -1.59 -3.57 2.64; C4 -2.26 -1.79 3.79; H5 -1.33 -1.52 4.31; C6 -3.49 -1.23 4.03; H7 -3.71 -0.43 4.73; C8 -4.53 -1.90 3.17; H9 -5.05 -1.16 2.51; H10 -5.36 -2.33 3.75; C11 -3.74 -2.96 2.39; H12 -4.13 -3.99 2.47; Cl13 2.09 -1.15 2.66; N14 -1.88 1.02 2.26; H15 -1.85 1.98 2.62; H16 -2.61 0.50 2.79; Hf(s) 1.05 2.04 -0.03; Hf(s) 2.07 -1.08 -0.05; Hf(s) -2.07 1.00 -0.02; Hf(s) -1.05 -2.12 -0.02; N(s) -0.01 -0.04 -0.03; Hf(s) -4.06 -3.07 0.00"}}, "run_times": ["a search for a fragment's poses with the learned potential PET-MAD (96 atoms): 717 s on 16 vCPUs (AMD EPYC).", "a search for a step's saddles with the learned potential PET-MAD (96 atoms): 1,772 s on 16 vCPUs (AMD EPYC).", "rev-vdW-DF2 search for a saddle and its ends in our DFT code, with the learned potential PET-MAD choosing the steps, 2 runs (96 atoms): 924 to 1,407 s each on 16 vCPUs (Intel Xeon).", "rev-vdW-DF2 relaxation of a slab in our DFT code (80 atoms): 41 s on 16 vCPUs (AMD EPYC).", "rev-vdW-DF2 single point on a slab in our DFT code, with a search for lower electronic states, 3 runs (80 to 96 atoms): 50 to 1,932 s each on 16 vCPUs (AMD EPYC, Intel Xeon).", "r²SCAN+rVV10 single point on a slab in our DFT code, with a search for lower electronic states, 2 runs (80 to 96 atoms): 185 to 243 s each on 16 vCPUs (AMD EPYC).", "optB88-vdW single point on a slab in our DFT code, with a search for lower electronic states, 2 runs (80 to 96 atoms): 68 to 87 s each on 16 vCPUs (AMD EPYC).", "RPBE single point on a slab in our DFT code, with a search for lower electronic states, 2 runs (80 to 96 atoms): 60 to 97 s each on 16 vCPUs (AMD EPYC, Intel Xeon).", "searches for saddles and their ends with a learned potential, and not DFT (96 atoms): 34 s on one shared H100.", "rev-vdW-DF2 force constants of an adsorbate by finite differences in our DFT code, 3 runs (96 atoms): 543 to 1,555 s each on 16 vCPUs (AMD EPYC, Intel Xeon)."]}